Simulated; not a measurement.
{"material": "amorphous Hf₇₆Ti₁₃Al₁₁ oxide", "family": "optical oxide films and glasses", "design": {"base": "Hf", "second": "Al", "second_percent": 11, "third": "Ti", "third_percent": 13, "fourth": null, "fourth_percent": 0}, "nominal_atomic_percent": {"Al": 3.74, "Hf": 25.81, "O": 66.04, "Ti": 4.41}, "method": "One cell of this glass, which learned potentials quenched from the melt and DFT then relaxed. One cell's values scatter about the glass's. Springs kept the hot anions from pairing. So fast a quench leaves more disorder than a real glass has, and the composition may really crystallise or unmix. VASP then calculated the cells in r²SCAN+rVV10 at one k-point, without spin. A cell counts as relaxed if no force is over 0.15 eV/Å. A learned potential proposes how the ions follow a strain or a field, and directions in which it slides are pinned. That can leave one cell's modulus a fifth too high. The moduli are Voigt's averages, an upper bound. Neighbours are counted within 1.32 times the cation's usual distance to its three nearest anions, and their means are over the cations. The mean bond length averages each kind of bond's median. The formation energy is from the elements' crystals and molecules, whose runs had their own cutoff and k-meshes, with no correction. The electrons' responses are plain r²SCAN's. The spectrum is of independent electrons on a finer mesh, with the empty bands raised by HSE06's shift. Tauc's line is fitted where α is 30,000 to 200,000 per cm, and no gap is given where it ends well below the cells' lowest transitions. The index is at 633 nm, from ε∞ in a finite field, with that spectrum's dispersion.", "check_against_measurements": {"summary": "Against measurements on dense films and bulk glasses of oxides and oxynitrides, this method's mean error, and its root-mean-square error in a change, were: density 1% low and 5% (45 cases); Young's modulus 18% low and 21% (29 cases); index 1% high and 3% (34 cases); dielectric constant κ 3% low and 37% (76 cases); Tauc gap 13% low and 23% (31 cases, and 1 with no value). Over amorphous materials of all sorts, they were 1% high and 2% for 50 bond lengths, and 1% high and 13% for 53 coordination numbers. No formation energy or thermal conductivity was compared.", "properties": {"density": {"bar": "met", "least_change_taken_as_resolved": "12%"}, "Young's modulus": {"bar": "missed, with an error in a change of 21% (23% among films), against a bar of 11% and 64% for predicting no change", "least_change_taken_as_resolved": "26%"}, "refractive index": {"bar": "missed, with an error in a change of 4.1% among films, against a bar of 3.5% and 19% for predicting no change", "least_change_taken_as_resolved": "7%"}, "dielectric constant κ": {"bar": "missed, with an error in a change of 37% (45% among films), against a bar of 15% and 90% for predicting no change", "least_change_taken_as_resolved": "57%"}, "Tauc gap": {"bar": "missed, with an error in a change of 23%, against a bar of 9% and 39% for predicting no change", "least_change_taken_as_resolved": "26%"}, "mean bond length": {"bar": "missed, with an error in a change of 2.7% among films, against a bar of 2% and 22% for predicting no change", "least_change_taken_as_resolved": "4%"}, "mean coordination number": {"bar": "missed, with an error in a change of 13% (15% among films), against a bar of 10% and 69% for predicting no change", "least_change_taken_as_resolved": "17%"}}}, "atoms_in_the_cell": {"Al": 2, "Hf": 26, "O": 65, "Ti": 5}, "density_g_per_cm3": 8.654, "youngs_modulus_gpa": 144.008, "mean_coordination": 6.303, "mean_bond_length_angstrom": 2.073, "formation_energy_ev_per_atom": -3.651, "bulk_modulus_gpa": 132.336, "shear_modulus_gpa": 54.605, "failures": [], "structure_from_the_learned_potential": {"cubic_cell_side_angstrom": 10.505, "positions_angstrom": {"Al": [[8.245, 5.521, 1.634], [5.631, 6.474, 0.448]], "Hf": [[6.375, 1.518, 4.302], [0.578, 0.482, 1.414], [9.654, 4.881, 9.485], [5.603, 3.637, 1.3], [4.978, 7.222, 3.697], [1.902, 7.276, 4.527], [4.719, 8.177, 8.75], [8.193, 2.137, 10.36], [3.112, 0.503, 3.694], [7.694, 9.245, 2.698], [9.985, 2.735, 3.208], [8.0, 2.567, 6.993], [5.095, 3.692, 8.486], [0.389, 4.591, 6.224], [2.367, 2.999, 0.352], [10.304, 7.801, 7.833], [10.36, 7.828, 1.136], [8.851, 10.069, 5.907], [7.267, 4.444, 4.602], [2.921, 2.082, 6.446], [4.879, 0.511, 0.811], [7.749, 9.256, 9.68], [2.277, 5.934, 9.291], [3.06, 8.01, 1.279], [0.211, 1.311, 8.268], [2.484, 4.249, 3.422]], "O": [[4.022, 9.397, 10.463], [5.906, 7.751, 7.106], [3.81, 7.409, 5.321], [6.493, 7.542, 9.781], [8.841, 0.492, 9.332], [3.967, 6.831, 10.227], [2.248, 0.318, 5.54], [9.405, 2.983, 8.699], [6.872, 2.63, 8.684], [6.09, 5.191, 7.32], [0.435, 7.2, 3.041], [8.719, 6.242, 8.236], [0.013, 9.903, 7.449], [5.38, 5.464, 4.64], [6.851, 9.813, 0.892], [6.341, 8.555, 3.965], [8.881, 4.237, 6.266], [9.609, 8.323, 9.679], [1.411, 9.214, 1.065], [4.539, 1.72, 7.736], [2.122, 0.776, 7.986], [3.687, 6.505, 7.82], [3.961, 9.483, 7.339], [3.241, 4.151, 9.328], [1.589, 6.821, 0.477], [6.395, 3.009, 5.828], [8.829, 4.898, 3.204], [2.351, 5.375, 5.33], [5.07, 0.647, 2.824], [3.7, 3.917, 1.79], [0.649, 5.809, 7.979], [9.427, 1.86, 1.454], [0.687, 1.06, 3.323], [3.129, 2.569, 4.367], [9.539, 6.073, 0.558], [6.555, 1.86, 0.909], [7.899, 0.245, 3.984], [1.206, 2.944, 7.128], [1.205, 3.493, 2.043], [4.372, 2.262, 10.429], [8.424, 8.53, 7.158], [0.65, 3.796, 4.438], [7.779, 6.393, 5.24], [6.175, 3.27, 3.223], [10.456, 6.432, 5.426], [0.981, 4.389, 10.063], [1.201, 8.424, 5.98], [3.888, 3.954, 6.761], [9.562, 1.402, 6.502], [7.136, 0.593, 6.429], [9.489, 9.642, 1.602], [3.032, 8.934, 3.279], [6.102, 9.953, 8.7], [5.645, 4.807, 10.126], [2.784, 1.014, 1.648], [3.033, 6.306, 2.935], [8.229, 4.098, 0.382], [8.347, 2.613, 4.347], [6.462, 5.547, 1.809], [9.161, 8.695, 4.421], [8.412, 7.329, 2.298], [4.759, 0.682, 5.324], [0.969, 1.579, 10.219], [5.058, 7.655, 1.733], [1.766, 8.21, 8.497]], "Ti": [[4.26, 5.719, 6.261], [2.068, 9.582, 7.152], [5.345, 0.242, 7.115], [7.279, 6.654, 7.057], [9.291, 6.924, 4.085]]}}, "structure_relaxed_by_dft": {"cubic_cell_side_angstrom": 10.466, "positions_angstrom": {"Al": [[8.207, 5.477, 1.67], [5.624, 6.459, 0.436]], "Hf": [[6.346, 1.47, 4.297], [0.601, 0.478, 1.411], [9.609, 4.866, 9.466], [5.586, 3.586, 1.291], [5.242, 6.994, 3.585], [2.117, 7.497, 4.379], [4.699, 8.147, 8.698], [8.186, 2.106, 10.327], [3.048, 0.615, 3.67], [7.679, 9.206, 2.64], [9.931, 2.737, 3.226], [7.967, 2.553, 6.956], [5.091, 3.7, 8.437], [0.365, 4.64, 6.208], [2.364, 2.987, 0.38], [10.295, 7.717, 7.702], [10.342, 7.765, 1.14], [8.799, 10.037, 5.875], [7.196, 4.375, 4.605], [2.902, 2.072, 6.433], [4.928, 0.48, 0.789], [7.777, 9.158, 9.523], [2.282, 5.9, 9.275], [3.079, 7.999, 1.25], [0.215, 1.307, 8.239], [2.446, 4.329, 3.403]], "O": [[4.019, 9.372, 10.38], [5.926, 7.735, 7.093], [4.007, 7.374, 5.16], [6.48, 7.509, 9.731], [8.85, 0.472, 9.283], [3.967, 6.805, 10.186], [2.207, 0.291, 5.518], [9.364, 2.973, 8.683], [6.846, 2.619, 8.665], [6.079, 5.167, 7.262], [0.463, 7.071, 3.141], [8.659, 6.202, 8.215], [0.054, 9.836, 7.395], [5.23, 5.196, 4.608], [6.886, 9.765, 0.817], [6.303, 8.575, 3.914], [8.798, 4.249, 6.248], [9.621, 8.227, 9.652], [1.415, 9.164, 1.001], [4.504, 1.728, 7.754], [2.131, 0.785, 7.964], [3.697, 6.468, 7.763], [3.948, 9.447, 7.28], [3.254, 4.126, 9.303], [1.61, 6.761, 0.522], [6.327, 2.963, 5.835], [8.782, 4.816, 3.216], [2.27, 5.507, 5.292], [5.026, 0.656, 2.8], [3.687, 3.919, 1.814], [0.644, 5.76, 8.004], [9.405, 1.85, 1.473], [0.71, 1.082, 3.334], [3.021, 2.627, 4.353], [9.522, 5.998, 0.611], [6.557, 1.818, 0.907], [7.896, 0.228, 3.946], [1.151, 2.945, 7.064], [1.19, 3.503, 2.05], [4.387, 2.263, 10.436], [8.374, 8.558, 7.223], [0.596, 3.912, 4.404], [7.516, 6.394, 5.058], [6.206, 3.192, 3.187], [10.067, 6.507, 5.746], [0.985, 4.362, 10.036], [1.271, 8.272, 5.981], [3.807, 3.933, 6.734], [9.518, 1.374, 6.491], [7.081, 0.576, 6.362], [9.509, 9.58, 1.662], [2.875, 9.03, 3.212], [6.077, 9.935, 8.65], [5.649, 4.8, 10.11], [2.736, 1.049, 1.619], [3.146, 6.373, 2.865], [8.135, 4.071, 0.424], [8.314, 2.553, 4.423], [6.391, 5.563, 1.903], [9.143, 8.649, 4.423], [8.383, 7.277, 2.313], [4.664, 0.773, 5.328], [0.953, 1.583, 10.175], [5.105, 7.694, 1.701], [1.799, 8.145, 8.471]], "Ti": [[4.149, 5.681, 6.159], [2.048, 9.539, 7.144], [5.308, 0.262, 7.106], [7.252, 6.603, 6.985], [9.278, 6.887, 4.141]]}}, "run_times": ["melt and quench on the learned potential PET-MAD-S 1.6 (with VASP's single points, to correct its pressure), 6 runs (98 to 103 atoms): 4,903 to 10,305 s each on 4 vCPUs (AMD EPYC).", "r²SCAN+rVV10 relaxation in VASP, 6 runs (98 to 103 atoms): 448 to 1,556 s each on 16 vCPUs (AMD EPYC, Intel Xeon).", "r²SCAN response to a field in VASP, 4 runs (100 to 103 atoms): 816 to 2,543 s each on 16 vCPUs (AMD EPYC, Intel Xeon).", "r²SCAN+rVV10 force constants in VASP, 4 runs (100 to 103 atoms): 657 to 1,148 s each on 16 vCPUs (AMD EPYC, Intel Xeon).", "r²SCAN+rVV10 elastic constants in VASP, 6 runs (98 to 103 atoms): 1,079 to 3,496 s each on 16 vCPUs (AMD EPYC, Intel Xeon).", "HSE06 levels in VASP, 4 runs (100 to 103 atoms): 155 to 318 s each on 16 vCPUs (AMD EPYC, Intel Xeon).", "r²SCAN optical spectrum in VASP, 4 runs (100 to 103 atoms): 604 to 1,059 s each on 16 vCPUs (AMD EPYC)."]}